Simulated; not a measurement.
{"formula": "Ca2MgRhO6", "space_group": "C2/m", "property": "Bader charges", "method": {"name": "r²SCAN, with Bader's analysis of the density", "program": "our DFT code", "known_error": "In our tests on over 100 crystals, our DFT code's and VASP's mean charges of an element differed by 0.01 e in the median, and by about 0.3 e at most, in perchlorates, where our DFT code's match a calculation with all the electrons."}, "notes": ["A Bader charge is not an oxidation state: in a salt it's usually smaller, and in an alloy it also counts how the atoms share the space.", "Our own script averages the atoms' charges, and gives any maximum of the density on a bond between two like atoms of a non-metal or metalloid to those atoms.", "The remaining notes are on the crystal's structure and ground state.", "r²SCAN can choose the wrong magnetic order, or give one to a crystal that really has none."], "caution": "The crystal's structure or ground state is in some doubt; see the notes after the results.", "structure": {"cell": {"a": 9.363, "b": 5.431, "c": 5.482, "beta": 125.06}, "sites": [["Ca", "4i", 0.2491, 0, 0.7335], ["Mg", "2a", 0, 0, 0], ["Rh", "2d", 0, 0.5, 0.5], ["O", "4i", 0.2602, 0, 0.1663], ["O", "8j", 0.0521, 0.2543, 0.3112]], "relaxed_in": "r²SCAN", "starting_structure": "a calculated one from the Alexandria database"}, "values": {"mean_charges_e": {"Ca": 1.62, "Mg": 1.76, "Rh": 2.01, "O": -1.17}, "mean_basin_volumes_Å3": {"Ca": 11.7, "Mg": 4.4, "Rh": 9.3, "O": 12.8}}, "ground_state": {"method": "r²SCAN", "program": "our DFT code", "energy_above_hull_meV_per_atom": 44, "magnetic_order": "antiferromagnetic"}, "notes_on_the_results": {"notes": ["The remaining notes are on the crystal's structure and ground state.", "In its magnetic order, a distortion shifts atoms by up to 0.02 Å, which is averaged out in the structure that is given.", "Without a U, the gap in r²SCAN of a compound with moments on an open d shell can be several times too narrow.", "The ground state leaves out spin–orbit coupling, which is strong on Rh, and can change or remove the moments, and with them the order and any gap."]}, "run_times": {"this_property": ["Our DFT code, r²SCAN single point with Bader charges (20 atoms, 180 k-points, spin-polarised): 25 s on 16 vCPUs (AMD EPYC)."]}}